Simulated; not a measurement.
{"material": "amorphous SiO₂/largely crystalline HfO₂ with an oxide layer of 75% Dy and 25% Ge", "family": "dipole layers between amorphous silica and largely crystalline hafnia", "design": {"dopant": "Ge", "codopant": "Dy", "share": 75}, "added_cations_1e14_per_cm2": {"Dy": 5.44, "Ge": 1.81}, "method": "Learned potentials made this structure. NEP89 quenched the two films, and PET-MAD relaxed them, and then, with every mass set to 25 u, melted the middle of the stack at 5000 K, held it at 3200 K for 4.5 ps, cooled it to 1400 K in 9 ps and then to 100 K, and relaxed it. r²SCAN in our DFT code at 500 eV (PAW, Γ point, dipole correction) then relaxed it for up to 12 steps, towards 0.12 eV/Å. Atoms tagged 0 stayed where the potentials put them, and those tagged 2 moved as one body. The undoped stacks' and crystalline oxides' values were calculated beforehand in our DFT code, with the same PAW files. A threshold shift is the vacuum step of a blank, which is the same stack with a layer of HfO₂, less this stack's. The learned potential is poor for open 4f shells, so it melted Y in place of Dy, and only the DFT relaxation tells the two apart. There Dy is trivalent, with its 4f electrons held in the core, so their levels are left out of the gap.", "check_against_measurements": "This method missed its check: for six elements, differences between mean shifts were 0.32 V off, where 0.25 was allowed and predicting no change gives 0.44. That supports a large change's direction, and not its size. The other quantities are unchecked. Measured with Dy alone, in other stacks: about −0.25 V from a 1 nm cap, of which an unknown share reached the interface (Van Elshocht et al., Journal of Vacuum Science and Technology B 27, 209, 2009). No measured shift was compared for Ge.", "limits": "There is no silicon channel, gate metal or fixed charge, and the layer was put at the interface by hand. The potentials have no explicit long-range electrostatics. PET-MAD's energies favour large dipoles more than r²SCAN's do, so it probably exaggerates differences between layers. The slab's free faces can set its gap. The melt's height is fixed by an assumed volume for each oxide, which the added thickness mostly repeats.", "note": "This is one small glass. Its step scatters from glass to glass by 0.6 to 1.2 V, depending on the layer, so only the mean of many is a prediction. A state's shares are as our DFT code divides it among the atoms, and another division would give other shares.", "caution": "Some of these results are doubtful; see the notes after them.", "zero_of_the_shifts": "The blank only adds HfO₂ to HfO₂, which should shift nothing, yet its vacuum step lies 0.26 ± 0.05 V from that of the stack with no layer, for an unknown cause. So the zero of these shifts is unsure by about that much, and those from the blank were mostly more negative than the measured ones.", "threshold_shift_of_all_cells_V": {"mean": -0.312, "standard_error": 0.073, "cells": 125, "mean_from_the_stack_with_no_layer": -0.043}, "r2SCAN": {"vacuum_step_hafnia_less_silica_eV": -0.251, "slab_gap_eV": 3.989, "highest_filled_state_shares": {"O": 0.95, "Si": 0.0, "Hf": 0.04, "Dy": 0.0, "Ge": 0.0}, "lowest_empty_state_shares": {"O": 0.67, "Si": 0.27, "Hf": 0.01, "Dy": 0.04, "Ge": 0.01}, "threshold_shift_V": -1.445, "largest_force_left_eV_per_angstrom": 0.07, "dopants": {"Dy": {"effective_coordination_number": 5.13, "oxygen_bond_angstrom": 2.238, "share_of_its_oxygens_on_Si": 0.3, "share_of_its_oxygens_on_Hf": 0.7}, "Ge": {"effective_coordination_number": 3.97, "oxygen_bond_angstrom": 1.751, "share_of_its_oxygens_on_Si": 0.14, "share_of_its_oxygens_on_Hf": 0.57}}, "Si_O_Si_bridges": 43, "oxygens_on_one_Si": 10, "O_O_bonds": 0}, "structure_from_the_learned_potentials": {"cell_angstrom": [10.5, 10.5, 29.0], "elements": "O O O O O Si Si O O O O O O O Si O O Si O O O Si Si Si Si O O Si O O O Si O Si O O O O O O O Si O O O Si O Si O O Si Si O O Si O Si O O Si Si O O O Si O Si O O Si O Si O O O O Hf Hf O Hf Hf O O O O O O O O Hf O O Hf Hf O Hf O Hf Hf O O O Hf O Hf Hf O Hf O Hf O O O O Hf O Hf Hf O Hf O Hf O Hf O O O O O O O O O O O O O O O Hf Hf Hf O O O Dy O O O O O O O O Dy Ge Ge Dy Dy O O O Dy O Dy", "tags": "000100001100000111100001011101001111100100100110101111101101001110011110211212212211111222212122211111211222112122121222111211122212112221212112111111111111111111111", "positions_angstrom": [[8.595, 2.858, 5.098], [7.49, 2.323, 7.408], [4.572, 2.184, 7.692], [5.894, 5.151, 10.708], [8.938, 7.068, 8.349], [7.246, 3.088, 5.999], [4.482, 1.883, 6.103], [7.182, 4.684, 6.281], [8.736, 0.714, 12.266], [2.768, 1.089, 9.334], [0.291, 10.341, 7.762], [3.583, 8.041, 5.646], [9.866, 8.601, 6.056], [5.073, 6.066, 6.21], [10.054, 2.414, 5.7], [0.847, 8.844, 15.404], [2.352, 8.851, 13.208], [4.324, 1.642, 9.175], [5.673, 4.315, 14.021], [5.875, 2.416, 5.419], [7.478, 7.368, 6.248], [3.532, 6.531, 6.25], [8.811, 2.454, 8.33], [6.221, 8.486, 11.895], [6.568, 6.095, 6.784], [8.937, 4.069, 8.902], [2.942, 9.088, 10.517], [4.089, 4.324, 13.874], [2.935, 6.519, 7.77], [3.321, 5.0, 9.876], [10.207, 0.818, 5.362], [3.209, 9.513, 6.233], [3.81, 4.242, 12.211], [10.029, 10.416, 11.689], [0.778, 0.878, 11.525], [3.709, 0.404, 12.3], [8.974, 1.187, 9.257], [2.65, 5.409, 5.436], [6.499, 6.269, 8.405], [4.702, 2.794, 10.242], [4.184, 0.282, 5.858], [2.167, 3.931, 5.977], [0.68, 5.638, 9.203], [8.343, 9.506, 7.875], [10.048, 2.59, 7.31], [6.851, 6.269, 9.98], [3.126, 3.118, 14.321], [9.527, 10.202, 8.772], [8.448, 5.936, 10.456], [0.786, 3.398, 5.274], [4.508, 4.323, 10.756], [3.427, 9.356, 12.097], [9.79, 9.574, 10.255], [4.925, 0.123, 9.35], [1.079, 9.505, 13.945], [2.064, 4.099, 7.612], [3.363, 10.02, 9.278], [4.672, 8.33, 12.312], [1.741, 9.798, 5.638], [9.508, 5.627, 9.135], [8.673, 8.107, 7.08], [3.147, 9.31, 7.836], [10.316, 9.321, 12.923], [6.56, 10.055, 11.792], [7.258, 0.521, 12.924], [3.262, 2.797, 5.572], [2.335, 5.307, 8.682], [6.494, 7.743, 10.484], [6.617, 1.978, 13.207], [6.854, 3.181, 14.324], [5.349, 7.858, 15.703], [0.245, 10.005, 6.172], [3.948, 2.72, 23.836], [7.372, 4.62, 18.229], [5.015, 2.854, 20.04], [1.507, 2.719, 23.896], [8.962, 0.894, 19.796], [2.656, 4.468, 23.47], [9.156, 7.968, 21.882], [1.103, 2.819, 18.454], [0.068, 6.218, 22.372], [9.197, 9.723, 23.832], [2.364, 7.763, 18.091], [4.749, 5.152, 17.909], [10.213, 4.479, 18.393], [5.061, 9.656, 20.29], [7.807, 6.219, 20.125], [9.196, 2.723, 23.834], [6.755, 2.72, 23.889], [2.655, 0.968, 23.47], [6.436, 0.971, 22.071], [5.076, 6.194, 20.275], [7.902, 4.47, 23.463], [6.343, 6.274, 18.691], [1.506, 9.717, 23.895], [0.069, 2.72, 22.366], [9.159, 0.976, 21.878], [3.712, 4.48, 19.716], [3.58, 1.033, 19.73], [8.724, 9.064, 16.079], [0.5, 3.04, 13.619], [10.323, 2.539, 20.125], [2.655, 7.967, 23.472], [10.289, 9.652, 20.156], [10.102, 7.335, 15.87], [5.318, 6.221, 22.362], [6.432, 4.471, 22.072], [7.903, 7.969, 23.464], [4.93, 0.78, 18.266], [6.159, 9.635, 18.621], [3.908, 0.971, 21.884], [6.657, 2.728, 15.838], [6.756, 6.221, 23.887], [3.949, 9.723, 23.841], [1.045, 6.12, 18.622], [3.907, 7.974, 21.885], [3.582, 7.96, 19.834], [7.905, 0.971, 23.461], [1.184, 0.969, 22.08], [0.071, 9.718, 22.365], [2.521, 6.184, 20.072], [8.754, 4.371, 19.721], [2.5, 2.796, 20.0], [5.318, 2.72, 22.363], [9.894, 0.636, 17.89], [7.313, 0.53, 17.508], [0.794, 2.821, 16.312], [1.182, 4.471, 22.084], [1.508, 6.218, 23.902], [3.951, 6.221, 23.838], [2.576, 9.703, 19.93], [6.756, 9.721, 23.89], [7.734, 9.786, 19.932], [7.817, 2.5, 19.566], [9.153, 4.476, 21.879], [3.904, 4.474, 21.882], [9.197, 6.22, 23.843], [7.426, 7.951, 18.25], [1.184, 7.964, 22.083], [8.92, 7.941, 19.743], [5.317, 9.721, 22.366], [7.047, 8.309, 14.973], [8.26, 6.714, 15.238], [6.434, 7.971, 22.073], [0.038, 6.213, 14.139], [1.379, 4.623, 14.954], [1.372, 0.609, 14.291], [9.193, 1.226, 15.2], [7.117, 7.655, 13.002], [7.094, 10.171, 14.294], [10.16, 7.719, 18.037], [4.927, 7.957, 18.306], [2.113, 1.076, 18.209], [1.099, 6.129, 16.516], [6.259, 2.664, 17.915], [8.737, 0.243, 16.56], [0.268, 1.902, 14.911], [3.754, 6.75, 16.549], [8.641, 5.841, 13.232], [8.202, 3.967, 13.93], [2.275, 4.455, 18.166], [3.412, 5.599, 14.635], [2.315, 1.966, 12.511], [10.308, 6.339, 20.248], [1.126, 9.633, 18.308]]}, "structure_after_r2SCAN": {"cell_angstrom": [10.5, 10.5, 29.0], "elements": "O O O O O Si Si O O O O O O O Si O O Si O O O Si Si Si Si O O Si O O O Si O Si O O O O O O O Si O O O Si O Si O O Si Si O O Si O Si O O Si Si O O O Si O Si O O Si O Si O O O O Hf Hf O Hf Hf O O O O O O O O Hf O O Hf Hf O Hf O Hf Hf O O O Hf O Hf Hf O Hf O Hf O O O O Hf O Hf Hf O Hf O Hf O Hf O O O O O O O O O O O O O O O Hf Hf Hf O O O Dy O O O O O O O O Dy Ge Ge Dy Dy O O O Dy O Dy", "tags": "000100001100000111100001011101001111100100100110101111101101001110011110211212212211111222212122211111211222112122121222111211122212112221212112111111111111111111111", "positions_angstrom": [[8.595, 2.858, 5.098], [7.49, 2.323, 7.408], [4.572, 2.184, 7.692], [5.928, 5.149, 10.688], [8.938, 7.068, 8.349], [7.246, 3.088, 5.999], [4.482, 1.883, 6.103], [7.182, 4.684, 6.281], [8.906, 0.637, 12.23], [2.885, 1.04, 9.428], [0.291, 10.341, 7.762], [3.583, 8.041, 5.646], [9.866, 8.601, 6.056], [5.073, 6.066, 6.21], [10.054, 2.414, 5.7], [1.036, 8.683, 15.324], [2.488, 8.696, 13.114], [4.421, 1.606, 9.169], [5.838, 4.212, 13.853], [5.875, 2.416, 5.419], [7.478, 7.368, 6.248], [3.532, 6.531, 6.25], [8.811, 2.454, 8.33], [6.386, 8.436, 11.851], [6.568, 6.095, 6.784], [8.942, 4.074, 8.877], [3.144, 8.969, 10.481], [4.248, 4.182, 13.789], [2.935, 6.519, 7.77], [3.352, 4.947, 9.835], [10.207, 0.818, 5.362], [3.209, 9.513, 6.233], [3.868, 4.165, 12.148], [10.167, 10.306, 11.65], [0.937, 0.723, 11.447], [3.874, 0.283, 12.264], [8.979, 1.185, 9.256], [2.65, 5.409, 5.436], [6.499, 6.269, 8.405], [4.836, 2.777, 10.194], [4.184, 0.282, 5.858], [2.167, 3.931, 5.977], [0.691, 5.637, 9.194], [8.343, 9.506, 7.875], [10.048, 2.59, 7.31], [6.891, 6.252, 9.964], [3.327, 2.948, 14.232], [9.527, 10.202, 8.772], [8.482, 5.908, 10.444], [0.786, 3.398, 5.274], [4.561, 4.295, 10.705], [3.6, 9.236, 12.068], [9.832, 9.517, 10.211], [5.037, 0.088, 9.26], [1.235, 9.364, 13.871], [2.064, 4.099, 7.612], [3.479, 9.972, 9.278], [4.859, 8.249, 12.326], [1.741, 9.798, 5.638], [9.519, 5.626, 9.122], [8.673, 8.107, 7.08], [3.147, 9.31, 7.836], [10.46, 9.193, 12.859], [6.725, 9.994, 11.689], [7.413, 0.436, 12.843], [3.262, 2.797, 5.572], [2.335, 5.307, 8.682], [6.573, 7.743, 10.409], [6.748, 1.885, 13.059], [7.006, 3.067, 14.186], [5.527, 7.756, 15.604], [0.245, 10.005, 6.172], [4.113, 2.447, 23.661], [7.519, 4.345, 18.076], [5.169, 2.602, 19.84], [1.672, 2.446, 23.722], [9.136, 0.643, 19.648], [2.821, 4.196, 23.296], [9.321, 7.695, 21.707], [1.261, 2.572, 18.297], [0.233, 5.945, 22.197], [9.362, 9.451, 23.658], [2.52, 7.529, 17.952], [4.885, 4.951, 17.72], [10.362, 4.231, 18.226], [5.233, 9.379, 20.113], [7.972, 5.963, 19.945], [9.361, 2.45, 23.66], [6.92, 2.448, 23.714], [2.82, 0.695, 23.295], [6.601, 0.698, 21.896], [5.249, 5.918, 20.101], [8.067, 4.197, 23.289], [6.515, 6.014, 18.518], [1.672, 9.444, 23.72], [0.234, 2.447, 22.191], [9.324, 0.704, 21.704], [3.874, 4.237, 19.536], [3.734, 0.794, 19.557], [8.94, 8.921, 15.92], [0.678, 2.891, 13.464], [10.481, 2.29, 19.965], [2.82, 7.694, 23.297], [10.452, 9.396, 19.973], [10.265, 7.168, 15.747], [5.482, 5.948, 22.187], [6.597, 4.198, 21.898], [8.068, 7.697, 23.289], [5.083, 0.513, 18.107], [6.316, 9.381, 18.436], [4.073, 0.698, 21.71], [6.795, 2.588, 15.68], [6.921, 5.948, 23.713], [4.114, 9.45, 23.667], [1.207, 5.867, 18.47], [4.072, 7.702, 21.71], [3.745, 7.72, 19.679], [8.07, 0.698, 23.287], [1.349, 0.697, 21.906], [0.236, 9.445, 22.191], [2.685, 5.932, 19.908], [8.911, 4.106, 19.553], [2.65, 2.553, 19.834], [5.483, 2.447, 22.188], [10.07, 0.46, 17.727], [7.443, 0.303, 17.289], [0.965, 2.66, 16.149], [1.347, 4.198, 21.91], [1.674, 5.945, 23.728], [4.116, 5.948, 23.664], [2.734, 9.463, 19.762], [6.921, 9.448, 23.715], [7.896, 9.544, 19.724], [7.974, 2.226, 19.391], [9.318, 4.203, 21.705], [4.069, 4.202, 21.707], [9.362, 5.947, 23.669], [7.594, 7.694, 18.057], [1.349, 7.692, 21.908], [9.075, 7.689, 19.573], [5.482, 9.448, 22.192], [7.222, 8.197, 14.885], [8.406, 6.575, 15.117], [6.598, 7.699, 21.898], [0.19, 6.06, 14.005], [1.545, 4.468, 14.827], [1.533, 0.465, 14.185], [9.338, 1.1, 15.046], [7.314, 7.576, 12.896], [7.245, 10.063, 14.193], [10.314, 7.485, 17.882], [5.089, 7.7, 18.154], [2.281, 0.839, 18.029], [1.253, 5.943, 16.371], [6.412, 2.39, 17.765], [8.913, 0.098, 16.402], [0.416, 1.763, 14.758], [3.938, 6.587, 16.44], [8.78, 5.718, 13.134], [8.371, 3.825, 13.804], [2.423, 4.21, 17.997], [3.564, 5.451, 14.537], [2.48, 1.85, 12.399], [10.468, 6.086, 20.075], [1.288, 9.398, 18.15]]}, "notes_on_the_results": {"known_limit": "Where our DFT code holds a lanthanide's 4f shell in the core, it uses pslibrary's PAW files with an added f projector. That projector was set by agreement with VASP, so a repeat in VASP isn't wholly independent. "}, "run_times": ["melt and quench of 2 cells with the learned potential PET-MAD, 64 runs (165 atoms): 2,456 to 5,057 s each on 4 vCPUs (AMD EPYC, Intel Xeon).", "r²SCAN relaxation in our DFT code, 128 runs (165 atoms): 150 to 1,393 s each on 16 vCPUs (AMD EPYC, Intel Xeon).", "HSE06 single point in our DFT code, 3 runs (165 atoms): 461 to 1,679 s each on 16 vCPUs (AMD EPYC, Intel Xeon)."]}